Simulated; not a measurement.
{"formula": "MoFe2GaN", "space_group": "P4/mmm", "property": "magnetic moments under pressure", "method": {"name": "r²SCAN, from cells of slightly less and more volume with the shape and atoms relaxed, at 0 K", "program": "dft", "known_error": "In our tests of r²SCAN on three strongly magnetic metals, the net moment's fall with pressure was within 12% of the measured one in two of them, but three times too small in YFe₂, and in 29 crystals whose d ln m/d ln V was 1 or more, another meta-GGA found no magnetic order in half, and typically differed by a factor of two in the rest."}, "notes": ["The remaining notes are on the crystal's structure and ground state.", "r²SCAN can give a metal moments that are too large, or that the real one lacks, and can choose the wrong order."], "structure": {"cell": {"a": 3.809, "c": 4.089}, "sites": [["Mo", "1a", 0, 0, 0], ["Fe", "2e", 0, 0.5, 0.5], ["Ga", "1c", 0.5, 0.5, 0], ["N", "1b", 0, 0, 0.5]], "relaxed_in": "r²SCAN", "starting_structure": "a calculated one from the Alexandria database"}, "values": {"log_moment_slope_with_log_volume": 1.33, "hydrostatic_bulk_modulus_GPa": 211}, "ground_state": {"method": "r²SCAN", "program": "dft", "energy_above_hull_meV_per_atom": 144, "magnetic_order": "ferromagnetic"}, "notes_on_the_results": {"notes": ["With 2% less and more volume (steps of 0.02 in ln V), and the shape and atoms relaxed, in the same magnetic order, the pressure changes by +4.43 and −4.00 GPa, which is a bulk modulus of 211 GPa. Each 1% of volume changes a by 0.35% and c by 0.30%.", "The integral of the spin density's size, which is 1.10 μB per atom, changes by −2.59% when squeezed and by +2.73% when stretched, so d ln m/d ln V is 1.33. The net moment changes by −0.016 and +0.011 μB per formula unit."]}, "run_times": {"this_property": ["r²SCAN relaxation in a fixed cell, 5 runs (5 atoms, 1,452 k-points, spin-polarised, 1 step): 6 to 9 s each on 16 vCPUs (AMD EPYC), summing to 36 s."]}}